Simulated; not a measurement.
{"formula": "Ba2InUS6", "space_group": "P2_1/c", "property": "effective masses", "method": {"name": "r²SCAN+rVV10 without spin–orbit coupling or phonons, as the bare bands' conductivity masses, averaged over each edge's carriers at 300 K", "program": "The DFT code and BoltzTraP2 26.3.1", "known_error": "We have no test on magnets or on bands as narrow as its holes', whose masses depend strongly on the functional, and whose real carriers often hop as small polarons."}, "notes": ["A carrier's mass is the harmonic mean over directions.", "The distance to the next band is the least at one k-point, among the states within 0.1 eV of the edge.", "The moments are held in their order, which a real crystal may have lost at 300 K. Another order, even of nearly the same energy, can halve or double a heavy mass.", "Values are capped at 50 mₑ. A heavier mass is only rough, and the interpolation's noise can make it far too light.", "In reality an actinide's 5f bands are much changed by spin–orbit coupling and by correlation, which are left out, so the figures for any edge that is made of them are only a rough guide.", "Coordinates of k are in the reciprocal axes of the conventional cell.", "The remaining notes are on the crystal's structure and ground state.", "A partly filled 5f shell has several states in r²SCAN, and a calculation can end in one that is up to 0.1 eV per atom above the lowest, with another gap and another ranking of the magnetic orders.", "The ground state's moments on uranium are the spins alone, without the orbital moments that spin–orbit coupling brings. The real moments on uranium, and their order, may be quite different, or they may vanish.", "r²SCAN puts the filled 5f levels of uranium too high and the empty ones too low, so the real gap may be much wider than r²SCAN's.", "With spin–orbit coupling a gap in r²SCAN+rVV10 is usually too narrow, so it needn't be nearer the real one than the gap without.", "r²SCAN+rVV10 can choose the wrong magnetic order, or give one to a crystal that really has none."], "caution": "Some of these results are doubtful; see the notes after them.", "structure": {"cell": {"a": 7.095, "b": 7.252, "c": 12.356, "beta": 124.79}, "sites": [["Ba", "4e", 0.2339, 0.0569, 0.7482], ["In", "2a", 0, 0, 0], ["U", "2d", 0.5, 0, 0.5], ["S", "4e", 0.1676, 0.2049, 0.4621], ["S", "4e", 0.2585, 0.7056, 0.4622], ["S", "4e", 0.3238, 0.0076, 0.2501]], "relaxed_in": "r²SCAN+rVV10", "starting_structure": "a calculated one from the Alexandria database"}, "values": {"electron_mass_mₑ": 1.9, "electron_masses_by_direction_mₑ": {"along b": 1.1, "along a": 1.4, "normal to the ab plane": "over 50"}, "electron_density_of_states_mass_mₑ": 3.3, "effective_density_of_conduction_states_at_300_K_per_cm3": 1.5e+20, "conduction_bottom_at": "zone-boundary point k = (0, 0.5, 0)", "distance_to_the_next_conduction_band_of_its_spin_eV": 0.1, "hole_mass_mₑ": "over 50", "hole_masses_by_direction_mₑ": {"at 4° from a": "over 50", "at 4° from the normal to the ab plane": "over 50", "along b": "over 50"}, "hole_density_of_states_mass_mₑ": 26, "effective_density_of_valence_states_at_300_K_per_cm3": 3.3e+21, "valence_top_at": "zone-boundary point k = (0, 0.5, 0.5)", "distance_to_the_next_valence_band_of_its_spin_eV": 0.38}, "ground_state": {"method": "r²SCAN+rVV10", "program": "dft", "energy_above_hull_meV_per_atom": 0, "magnetic_order": "antiferromagnetic"}, "notes_on_the_results": {"notes": ["Electrons, whose edge lies at the zone-boundary point k = (0, 0.5, 0): 1.13 mₑ along b, 1.45 along a and 58 normal to the ab plane, with a harmonic mean of 1.89. Their density-of-states mass, with all bands and valleys, is 3.30 mₑ. At the edge's own wavevector, the next band of its spin lies 0.44 eV higher. Among the states within 0.1 eV of the edge, that vertical distance falls to about 0.10 eV.", "The valence band comes within 0.02 eV of its top at the zone-boundary point k = (0, 0.5, 0) too.", "Holes, whose edge lies at the zone-boundary point k = (0, 0.5, 0.5): 1700 mₑ at 4° from a, 7000 at 4° from the normal to the ab plane and 7100 along b, with a harmonic mean of 3400. Their band comes within 0.02 eV of that edge at the zone-boundary point k = (0, 0.5, 0), where the gap counts as direct. Their density-of-states mass, with all bands and valleys, is 25.9 mₑ. At the edge's own wavevector, the next band of its spin lies 0.62 eV lower. Among the states within 0.1 eV of the edge, that vertical distance falls to about 0.38 eV.", "HSE06 puts the valence top near k = (0.33, 0.33, −0.33), so the holes' masses may differ from these.", "The gap of these bands, 1.10 eV, is well under HSE06's, 2.18, so their edges may be other states than the real ones, or have other shapes."]}, "run_times": {"this_property": ["r²SCAN+rVV10 single point with band energies, 6 runs (20 atoms, 72 k-points, spin-polarised): from 28 s (bands at 50 k-points) to 2.4 min (bands at 320 k-points) on 16 vCPUs, summing to 10 min.", "BoltzTraP2, band interpolation and Boltzmann transport (20 atoms, 12 bands, 575 irreducible k-points): 5 s on 4 vCPUs (AMD EPYC).", "Together these used 2.8 vCPU-hours."]}}